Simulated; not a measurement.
{"formula": "BaZr(BO3)2", "space_group": "R-3", "property": "point defect", "of": {"defect": "interstitial H"}, "method": {"name": "HSE06 supercell at one k-point, with the atoms held where r²SCAN left them after a search in PBEsol, and corrected for its size", "program": "VASP 6.6.1, with our DFT code for the band gap and the permittivities, and pydefect 0.10.1 for the correction", "known_error": "Hydrogen's levels were 0.09 eV from measured ones on average in eight semiconductors, though in wide gaps it came out deep where a shallow state is also seen."}, "notes": ["Charges from +1 to −1 were calculated, in a supercell of 60 atoms whose images lie 9.7 Å apart. There, at one mean-value k-point, away from Γ, VASP relaxed ten defect structures with PBEsol, and then, with r²SCAN, the best at each charge that the defect held. A relaxation stops, often at its first step in the second functional, once it is predicted to gain under 4 meV more in the first or 8 meV in the second, and that gain is counted. One that runs out of steps may have up to 50 meV left. The size correction (after Kumagai and Oba) uses a static permittivity of 13.1 to 14.2 by axis.", "Only its likeliest places were calculated, so a lower one may have been missed. Only the nearest neighbours are listed, so longer bonds may be left out.", "The remaining notes are on the crystal's structure and ground state.", "The gap in r²SCAN is typically 20 to 30% too narrow, by our tests."], "caution": "Some of these results are doubtful; see the notes after them.", "structure": {"cell": {"a": 5.182, "c": 16.957}, "sites": [["Ba", "3a", 0, 0, 0], ["Zr", "3b", 0, 0, 0.5], ["B", "6c", 0, 0, 0.2384], ["O", "18f", 0.0345, 0.4619, 0.9066]], "relaxed_in": "r²SCAN", "starting_structure": "a calculated one from the Alexandria database"}, "values": {"host_band_gap_eV": 6.05, "stable_charges": [1, -1], "transition_levels": [{"charges": "+1/-1", "above_valence_band_eV": 3.67, "below_conduction_band_eV": 2.39}]}, "ground_state": {"method": "r²SCAN", "program": "our DFT code", "energy_above_hull_meV_per_atom": 0, "magnetic_order": "none"}, "notes_on_the_results": {"notes": ["VASP then ran HSE06 on three of the defect's structures and on the perfect cell, with the atoms held. Those are the states that were stable in r²SCAN or might become so, and the hybrid hasn't tested any other charge. The valence-band top is the perfect cell's highest level, moved by r²SCAN's step from its k-point to the true top, and the gap of 6.1 eV is HSE06's by our DFT code.", "As the Fermi level rises through the gap, the defect's charge goes from +1 to −1. (+1/−1) lies 3.67 eV above the valence-band top and 2.39 eV below the conduction-band bottom. It takes more than one electron at once (negative U), and there the charge 0 lies 1.67 eV higher.", "Counting from the valence-band top, the study from r²SCAN's energies, in the same gap, has (+1/−1) at 3.58 eV.", "At a charge of +1, it has 1 O at 1.06 Å. At a charge of −1, it has 1 B at 1.24 Å.", "HSE06 often makes so wide a gap too narrow, by a few tenths of an eV or, in the widest, by over 2 eV, so levels may lie further from one edge or both than is given, and one just inside the true gap may be missed.", "Another form of this crystal is 1 meV per atom lower, so this one may be unstable to a distortion that this supercell can't hold."]}, "run_times": {"this_property": ["Our DFT code, r²SCAN single point (10 atoms, 81 k-points): 5 s on 4 vCPUs (Intel Xeon).", "Our DFT code, HSE06 single point with band energies (10 atoms, 50 k-points, bands at 1 k-point): 13 s on 16 vCPUs (Intel Xeon).", "Our DFT code, r²SCAN single point with band energies (10 atoms, 196 k-points, bands at 4 k-points): 8 s on 4 vCPUs (Intel Xeon).", "Our DFT code, r²SCAN DFPT Γ-point phonons, permittivity and Born charges with their ground state (10 atoms, 81 k-points, further k-points of its own for the field's response): 11 s on 16 vCPUs (AMD EPYC).", "pydefect, finite-size charge corrections, 12 runs: 1 to 5 s each on 4 vCPUs, summing to 35 s.", "Its runs, timed or not, include those on the perfect crystal, and the semilocal search for the defect's structures."]}}